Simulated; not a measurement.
{"series": "Wet etching of Si(NHSiH₃)₂(NH₂)–NH₂, with 3 further water molecules", "what_changes": "the etchant", "about": "These values are gathered from the members' own records, and the series may have further members that aren't given here. A pair of members is compared in the methods that have both. The methods disagree on it if two put it in opposite orders, each by more than any stated margin, and it's otherwise too close to tell if one is within that margin. Signs are counted likewise. A percentage is null where the mean size is within the margin. Agreement between methods doesn't show that they're right.", "quantities": [{"quantity": "the free-energy barrier at 25 °C, in kJ/mol, as the largest rise from the separate reactants, their complex or an intermediate", "methods_and_checks": ["Each cluster is a free molecule, whose name gives the bond that breaks after a dash, or as atoms 1 and 2 of its SMILES, and one step's rate isn't a film's etch rate. The functionals' values are def2-TZVPD single points by PySCF 2.15.1, in SMD water unless another continuum is named, on B3LYP-D4's structures, which a learned potential proposed, and with B3LYP-D4's vibrations. Any CCSD(T) is Psi4 1.11's DLPNO, with MP2's correction to the basis limit and ωB97M-V's solvation. The separate reactants are the cluster alone, and the etchant with its waters, each at 1 mol/L but for water, which is pure. Every method's barrier is along the path whose top is the lowest found by ωB97M-V, though it may start from a minimum beside that path, and every method's highest free energy is on that same path, which needn't be the lowest by the other methods. These calculations missed their check against measurements. ωB97M-V's barriers are 13 kJ/mol (17%) off on average for molecules in water, and order 49 of 53 clearly different pairs rightly, but its differences are about as far off as the measured ones are large. Against films' etch rates it's 27 kJ/mol (30%) off for Si, Ge and their compounds, and 44 (54%) too low for metals' oxides. It orders only 24 of 35 clear pairs of films rightly, and wrongly makes nitride faster than silica in dilute HF, and Ge slower than Si in H₂O₂.", {"for": ["OH⁻", "H₃O⁺ (hydrolysis)", "water, helped by NH₃", "OH⁻ with N(CH₃)₄⁺"], "about": "Water's own path also runs in such a bath, so a barrier above water's doesn't mean that this etchant slows the step."}, {"for": ["two HF", "HF with H₃O⁺", "F⁻ with NH₄⁺", "HF with HCl", "HF with H₃PO₄", "H₃PO₄ with H₃O⁺", "OH⁻ with N(CH₃)₄⁺"], "about": "The etchant's parts start together, and the cost of bringing them together from a dilute bath is left out."}], "members": [{"member": "water", "note": "Associative.", "ωB97M-V": 81.8, "PBE0-D3(BJ)": 74.7, "r²SCAN-D4": 69.7, "LC-ωPBE-D3(BJ)": 76.8, "CCSD(T)": 91.8, "ωB97M-V in C-PCM": 85.0}, {"member": "OH⁻", "note": "Associative.", "ωB97M-V": 59.1, "PBE0-D3(BJ)": 62.4, "r²SCAN-D4": 56.6, "LC-ωPBE-D3(BJ)": 64.1, "CCSD(T)": 65.9, "ωB97M-V in C-PCM": 61.6}, {"member": "H₃O⁺ (hydrolysis)", "note": "Associative. Its record lists a doubt.", "ωB97M-V": 21.2, "PBE0-D3(BJ)": 30.2, "r²SCAN-D4": 25.4, "LC-ωPBE-D3(BJ)": 25.3, "CCSD(T)": 23.6, "ωB97M-V in C-PCM": 21.1}, {"member": "HF", "note": "Associative.", "ωB97M-V": 19.1, "PBE0-D3(BJ)": 25.9, "r²SCAN-D4": 24.4, "LC-ωPBE-D3(BJ)": 26.4, "CCSD(T)": 20.9, "ωB97M-V in C-PCM": 26.2}, {"member": "F⁻", "note": "Associative.", "ωB97M-V": 58.9, "PBE0-D3(BJ)": 60.7, "r²SCAN-D4": 51.2, "LC-ωPBE-D3(BJ)": 69.4, "CCSD(T)": 65.6, "ωB97M-V in C-PCM": 58.4}, {"member": "HF₂⁻", "note": "Associative.", "ωB97M-V": 42.4, "PBE0-D3(BJ)": 44.4, "r²SCAN-D4": 33.2, "LC-ωPBE-D3(BJ)": 45.4, "CCSD(T)": 52.7, "ωB97M-V in C-PCM": 56.6}, {"member": "two HF", "note": "Associative. Its zero leaves out the coming together of HF and HF from a dilute bath, whose free energy is +4 kJ/mol by ωB97M-V at 1 mol/L, from three waters round each.", "ωB97M-V": 34.3, "PBE0-D3(BJ)": 38.3, "r²SCAN-D4": 38.0, "LC-ωPBE-D3(BJ)": 39.6, "ωB97M-V in C-PCM": 37.9}, {"member": "H₂F₃⁻", "note": "Associative. Its record lists a doubt.", "ωB97M-V": 22.3, "PBE0-D3(BJ)": 25.5, "r²SCAN-D4": 24.6, "LC-ωPBE-D3(BJ)": 27.8, "ωB97M-V in C-PCM": 32.6}, {"member": "HF with H₃O⁺", "note": "Associative. Its zero leaves out the coming together of HF and H₃O⁺ from a dilute bath, whose free energy is +21 kJ/mol by ωB97M-V at 1 mol/L, from three waters round each. Its record lists a doubt.", "ωB97M-V": 34.4, "PBE0-D3(BJ)": 38.9, "r²SCAN-D4": 38.0, "LC-ωPBE-D3(BJ)": 41.1, "CCSD(T)": 36.6, "ωB97M-V in C-PCM": 27.5}, {"member": "F⁻ with NH₄⁺", "note": "Associative. Its zero leaves out the coming together of F⁻ and NH₄⁺ from a dilute bath, whose free energy is −6 kJ/mol by ωB97M-V at 1 mol/L, from three waters round each.", "ωB97M-V": 54.1, "PBE0-D3(BJ)": 55.3, "r²SCAN-D4": 52.2, "LC-ωPBE-D3(BJ)": 58.1, "ωB97M-V in C-PCM": 58.8}, {"member": "HF with HCl", "note": "Associative. Its zero leaves out the coming together of Cl⁻, H₃O⁺ and HF from a dilute bath, whose free energy is +45 kJ/mol by ωB97M-V at 1 mol/L, from three waters round each.", "ωB97M-V": 53.7, "PBE0-D3(BJ)": 56.7, "r²SCAN-D4": 57.7, "LC-ωPBE-D3(BJ)": 58.8, "ωB97M-V in C-PCM": 54.8}, {"member": "HF with H₃PO₄", "note": "Associative. Its zero leaves out the coming together of HF and H₃PO₄ from a dilute bath, whose free energy is +3 kJ/mol by ωB97M-V at 1 mol/L, from three waters round each.", "ωB97M-V": 37.4, "PBE0-D3(BJ)": 43.2, "r²SCAN-D4": 43.1, "LC-ωPBE-D3(BJ)": 44.9, "ωB97M-V in C-PCM": 33.0}, {"member": "H₂PO₄⁻", "note": "Associative.", "ωB97M-V": 33.3, "PBE0-D3(BJ)": 31.2, "r²SCAN-D4": 31.0, "LC-ωPBE-D3(BJ)": 25.5}, {"member": "H₃PO₄ with H₃O⁺", "note": "Associative. Its zero leaves out the coming together of H₃PO₄ and H₃O⁺ from a dilute bath, whose free energy is +10 kJ/mol by ωB97M-V at 1 mol/L, from three waters round each.", "ωB97M-V": 24.7, "PBE0-D3(BJ)": 27.4, "r²SCAN-D4": 26.4, "LC-ωPBE-D3(BJ)": 31.1, "ωB97M-V in C-PCM": 20.6}, {"member": "water, helped by NH₃", "note": "Associative.", "ωB97M-V": 72.3, "PBE0-D3(BJ)": 61.6, "r²SCAN-D4": 54.4, "LC-ωPBE-D3(BJ)": 67.0, "ωB97M-V in C-PCM": 79.5}, {"member": "OH⁻ with N(CH₃)₄⁺", "note": "Associative. Its zero leaves out the coming together of C₄H₁₂N⁺ and OH⁻ from a dilute bath, whose free energy is +6 kJ/mol by ωB97M-V at 1 mol/L, from three waters round each.", "ωB97M-V": 50.1, "PBE0-D3(BJ)": 51.8, "r²SCAN-D4": 50.9, "LC-ωPBE-D3(BJ)": 51.6, "ωB97M-V in C-PCM": 51.7}, {"member": "HO₂⁻, keeping its O–O bond", "note": "Associative.", "ωB97M-V": 50.5, "PBE0-D3(BJ)": 51.3, "r²SCAN-D4": 45.7, "LC-ωPBE-D3(BJ)": 53.2, "ωB97M-V in C-PCM": 55.2}]}, {"quantity": "the path's highest free energy above the separate reactants at 25 °C, in kJ/mol", "methods_and_checks": ["Each cluster is a free molecule, whose name gives the bond that breaks after a dash, or as atoms 1 and 2 of its SMILES, and one step's rate isn't a film's etch rate. The functionals' values are def2-TZVPD single points by PySCF 2.15.1, in SMD water unless another continuum is named, on B3LYP-D4's structures, which a learned potential proposed, and with B3LYP-D4's vibrations. Any CCSD(T) is Psi4 1.11's DLPNO, with MP2's correction to the basis limit and ωB97M-V's solvation. The separate reactants are the cluster alone, and the etchant with its waters, each at 1 mol/L but for water, which is pure. Every method's barrier is along the path whose top is the lowest found by ωB97M-V, though it may start from a minimum beside that path, and every method's highest free energy is on that same path, which needn't be the lowest by the other methods. These calculations missed their check against measurements. ωB97M-V's barriers are 13 kJ/mol (17%) off on average for molecules in water, and order 49 of 53 clearly different pairs rightly, but its differences are about as far off as the measured ones are large. Against films' etch rates it's 27 kJ/mol (30%) off for Si, Ge and their compounds, and 44 (54%) too low for metals' oxides. It orders only 24 of 35 clear pairs of films rightly, and wrongly makes nitride faster than silica in dilute HF, and Ge slower than Si in H₂O₂.", {"for": ["OH⁻", "H₃O⁺ (hydrolysis)", "water, helped by NH₃", "OH⁻ with N(CH₃)₄⁺"], "about": "Water's own path also runs in such a bath, so a barrier above water's doesn't mean that this etchant slows the step."}, {"for": ["two HF", "HF with H₃O⁺", "F⁻ with NH₄⁺", "HF with HCl", "HF with H₃PO₄", "H₃PO₄ with H₃O⁺", "OH⁻ with N(CH₃)₄⁺"], "about": "The etchant's parts start together, and the cost of bringing them together from a dilute bath is left out."}], "members": [{"member": "water", "ωB97M-V": 81.8, "PBE0-D3(BJ)": 74.7, "r²SCAN-D4": 69.7, "LC-ωPBE-D3(BJ)": 76.8, "CCSD(T)": 91.8, "ωB97M-V in C-PCM": 85.0}, {"member": "OH⁻", "ωB97M-V": 59.1, "PBE0-D3(BJ)": 62.4, "r²SCAN-D4": 56.6, "LC-ωPBE-D3(BJ)": 64.1, "CCSD(T)": 65.9, "ωB97M-V in C-PCM": 61.6}, {"member": "H₃O⁺ (hydrolysis)", "ωB97M-V": 5.1, "PBE0-D3(BJ)": 6.4, "r²SCAN-D4": 6.8, "LC-ωPBE-D3(BJ)": 5.2, "CCSD(T)": 9.0, "ωB97M-V in C-PCM": 1.2}, {"member": "HF", "ωB97M-V": 12.6, "PBE0-D3(BJ)": 18.2, "r²SCAN-D4": 11.2, "LC-ωPBE-D3(BJ)": 13.9, "CCSD(T)": 19.5, "ωB97M-V in C-PCM": 26.2}, {"member": "F⁻", "ωB97M-V": 58.9, "PBE0-D3(BJ)": 60.7, "r²SCAN-D4": 51.2, "LC-ωPBE-D3(BJ)": 69.4, "CCSD(T)": 65.6, "ωB97M-V in C-PCM": 58.4}, {"member": "HF₂⁻", "ωB97M-V": 42.4, "PBE0-D3(BJ)": 44.4, "r²SCAN-D4": 33.2, "LC-ωPBE-D3(BJ)": 45.4, "CCSD(T)": 52.7, "ωB97M-V in C-PCM": 56.6}, {"member": "two HF", "ωB97M-V": 5.2, "PBE0-D3(BJ)": 9.0, "r²SCAN-D4": 3.4, "LC-ωPBE-D3(BJ)": 5.8, "ωB97M-V in C-PCM": 12.2}, {"member": "H₂F₃⁻", "ωB97M-V": 9.8, "PBE0-D3(BJ)": 17.1, "r²SCAN-D4": 6.9, "LC-ωPBE-D3(BJ)": 13.5, "ωB97M-V in C-PCM": 32.6}, {"member": "HF with H₃O⁺", "ωB97M-V": -15.2, "PBE0-D3(BJ)": -12.2, "r²SCAN-D4": -14.3, "LC-ωPBE-D3(BJ)": -15.8, "ωB97M-V in C-PCM": -17.0}, {"member": "F⁻ with NH₄⁺", "ωB97M-V": 54.1, "PBE0-D3(BJ)": 55.3, "r²SCAN-D4": 52.2, "LC-ωPBE-D3(BJ)": 58.1, "ωB97M-V in C-PCM": 58.8}, {"member": "HF with HCl", "ωB97M-V": -18.4, "PBE0-D3(BJ)": -11.9, "r²SCAN-D4": -13.3, "LC-ωPBE-D3(BJ)": -17.5, "ωB97M-V in C-PCM": -10.4}, {"member": "HF with H₃PO₄", "ωB97M-V": 6.8, "PBE0-D3(BJ)": 3.1, "r²SCAN-D4": -2.0, "LC-ωPBE-D3(BJ)": 1.8, "ωB97M-V in C-PCM": 28.4}, {"member": "H₂PO₄⁻", "ωB97M-V": 33.3, "PBE0-D3(BJ)": 31.2, "r²SCAN-D4": 31.0, "LC-ωPBE-D3(BJ)": 25.5}, {"member": "H₃PO₄ with H₃O⁺", "ωB97M-V": -8.7, "PBE0-D3(BJ)": -11.8, "r²SCAN-D4": -3.6, "LC-ωPBE-D3(BJ)": -12.3, "ωB97M-V in C-PCM": -2.0}, {"member": "water, helped by NH₃", "ωB97M-V": 72.3, "PBE0-D3(BJ)": 61.6, "r²SCAN-D4": 54.4, "LC-ωPBE-D3(BJ)": 67.0, "ωB97M-V in C-PCM": 79.5}, {"member": "OH⁻ with N(CH₃)₄⁺", "ωB97M-V": 50.1, "PBE0-D3(BJ)": 51.8, "r²SCAN-D4": 50.9, "LC-ωPBE-D3(BJ)": 51.6, "ωB97M-V in C-PCM": 51.7}, {"member": "HO₂⁻, keeping its O–O bond", "ωB97M-V": 50.5, "PBE0-D3(BJ)": 51.3, "r²SCAN-D4": 45.7, "LC-ωPBE-D3(BJ)": 53.2, "ωB97M-V in C-PCM": 55.2}]}, {"quantity": "the free energy of the whole reaction with the neutral reagent, between separate molecules with no explicit water at 25 °C, in kJ/mol", "methods_and_checks": ["Each cluster is a free molecule, whose name gives the bond that breaks after a dash, or as atoms 1 and 2 of its SMILES, and one step's rate isn't a film's etch rate. The functionals' values are def2-TZVPD single points by PySCF 2.15.1, in SMD water unless another continuum is named, on B3LYP-D4's structures, which a learned potential proposed, and with B3LYP-D4's vibrations. Any CCSD(T) is Psi4 1.11's DLPNO, with MP2's correction to the basis limit and ωB97M-V's solvation. The separate reactants are the cluster alone, and the etchant with its waters, each at 1 mol/L but for water, which is pure.", "Against eight measured equilibria, ωB97M-V's net reactions are 28 kJ/mol (109%) too favourable for the four in which HF replaces a borate's OH, and 6 (47%) off on average for the rest.", {"for": ["HF"], "about": "Against the NBS tables (Wagman et al., J. Phys. Chem. Ref. Data 11, Suppl. 2, 1982), ωB97M-V in SMD hydrates a lone HF 14 kJ/mol (43%) too weakly, and a water 4 kJ/mol (16%) too strongly, which by itself makes the side with HF too high."}], "members": [{"member": "water", "ωB97M-V": -49.8, "PBE0-D3(BJ)": -46.9, "r²SCAN-D4": -51.9, "LC-ωPBE-D3(BJ)": -47.0, "CCSD(T)": -48.9, "ωB97M-V in C-PCM": -56.0}, {"member": "HF", "ωB97M-V": -92.9, "PBE0-D3(BJ)": -88.8, "r²SCAN-D4": -96.0, "LC-ωPBE-D3(BJ)": -90.0, "CCSD(T)": -91.0, "ωB97M-V in C-PCM": -95.4}, {"member": "H₃PO₄", "note": "The form of N[Si](N[SiH3])(N[SiH3])OP(=O)(O)O that is used has NH₃(Si) and O(P) in place of the named form's NH₂(Si) and OH(P), since none was found that is clearly lower by ωB97M-V.", "ωB97M-V": -69.9, "PBE0-D3(BJ)": -73.0, "r²SCAN-D4": -75.0, "LC-ωPBE-D3(BJ)": -75.9, "CCSD(T)": -70.6, "ωB97M-V in C-PCM": -63.2}], "agreement": {"margin": 4.0, "all methods": {"on_each_member's_sign": {"agree": 3, "disagree": 0}, "on_each_pair's_order": {"agree": 3, "disagree": 0}}, "PBE0-D3(BJ) against ωB97M-V": {"on_each_member's_sign": {"agree": 3, "disagree": 0}, "on_each_pair's_order": {"agree": 3, "disagree": 0}, "mean_difference": 1.3, "mean_absolute_difference_as_percent_of_the_mean_size": 4.8, "mean_absolute_difference_in_changes_between_members_as_percent_of_their_mean_size": 16.7}, "r²SCAN-D4 against ωB97M-V": {"on_each_member's_sign": {"agree": 3, "disagree": 0}, "on_each_pair's_order": {"agree": 3, "disagree": 0}, "mean_difference": -3.43, "mean_absolute_difference_as_percent_of_the_mean_size": 4.8, "mean_absolute_difference_in_changes_between_members_as_percent_of_their_mean_size": 7.0}, "LC-ωPBE-D3(BJ) against ωB97M-V": {"on_each_member's_sign": {"agree": 3, "disagree": 0}, "on_each_pair's_order": {"agree": 3, "disagree": 0}, "mean_difference": -0.1, "mean_absolute_difference_as_percent_of_the_mean_size": 5.5, "mean_absolute_difference_in_changes_between_members_as_percent_of_their_mean_size": 20.6}, "CCSD(T) against ωB97M-V": {"on_each_member's_sign": {"agree": 3, "disagree": 0}, "on_each_pair's_order": {"agree": 3, "disagree": 0}, "mean_difference": 0.7, "mean_absolute_difference_as_percent_of_the_mean_size": 1.6, "mean_absolute_difference_in_changes_between_members_as_percent_of_their_mean_size": 6.0}, "ωB97M-V in C-PCM against ωB97M-V": {"on_each_member's_sign": {"agree": 3, "disagree": 0}, "on_each_pair's_order": {"agree": 3, "disagree": 0}, "mean_difference": -0.667, "mean_absolute_difference_as_percent_of_the_mean_size": 7.2, "mean_absolute_difference_in_changes_between_members_as_percent_of_their_mean_size": 29.9}}}]}